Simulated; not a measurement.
{"material": "WTeSe on HfSe₂", "family": "stacked monolayers of transition-metal dichalcogenides", "design": {"first": "HfSe2", "second": "WTeSe"}, "what": "The band offsets of one monolayer on another. The barrier for an electron is the second sheet's conduction edge less the first's, and for a hole the first's valence edge less the second's. Where a sheet's two faces are of different elements, the one named last faces the other sheet. A polar sheet's free structure may be given either way up. No sheet's stability was tested. Structures are Cartesian, in Å.", "method": "Each free sheet is relaxed in r²SCAN+rVV10 within its structure type, after a rough relaxation in PBEsol. Its band edges against the vacuum are HSE06's, with r²SCAN's shift by spin–orbit coupling. A slightly strained common cell, relaxed in r²SCAN+rVV10, adds the dipole that joining makes. It stands for a twisted or incommensurate stack, on which the spacing and binding depend. The sheets' mixing of states and screening of each other are left out, as are excitons, and an alloy is one ordered cell. All is in VASP, without spin polarisation.", "check_against_measurements": {"summary": "Five measured barriers for electrons, all between dichalcogenides of Mo, W or Pt, were missed by 0.07 eV on average, and the difference between two that share a sheet by 0.13 eV, against 0.29 for predicting no change. Three are differences of excitons' energies that neglect their binding, so are probably too small (Baranowski 2017, Catanzaro 2023, Zhao 2024), one is converted from a valence offset (Li 2021, with Goryca 2019's gaps), and the only one from tunnelling spectra was missed by 0.26 eV (Zhang 2025). No polar sheet, no sheet of Zr, Hf or Pd, and no gap or binding energy was checked.", "properties": {"barrier for electrons": {"bar": "missed, with only five measured junctions and four independent changes, where it asks for six of each (their error in a change was 0.13 eV, against 0.29 for predicting none)", "least_change_taken_as_resolved": "0.3 eV"}}, "failed": {"barrier for holes": "an error in a change of 1.12 eV, against a bar of 0.35 and 1.07 for predicting no change, mostly through three doubtful measurements among nine"}}, "first": {"name": "HfSe2", "formula": "HfSe2", "structure_type": "octahedra, like CdI₂", "edges_against_the_facing_vacuum_eV": {"r2SCAN": {"valence": -5.887, "conduction": -4.928}, "HSE06": {"valence": -6.115, "conduction": -4.794}, "HSE06_with_spin_orbit_shift": {"valence": -5.924, "conduction": -4.792}}, "edges_in_this_cell's_zone": ["Γ", "M"], "gap_eV": 1.132, "least_direct_gap_eV": 2.052, "vacuum_rise_from_far_to_facing_side_eV": -0.0, "before_relaxing": {"symbols": ["Se", "Hf", "Se"], "cell": [[3.861, 0.0, 0.0], [-1.9305, 3.343724, 0.0], [0.0, 0.0, 17.046895]], "positions": [[-0.0, 2.229149, 7.0], [0.0, 0.0, 8.523448], [1.9305, 1.114575, 10.046895]]}, "relaxed": {"symbols": ["Se", "Hf", "Se"], "cell": [[3.752469, 0.0, 0.0], [-1.876235, 3.249734, 0.0], [0.0, 0.0, 17.114778]], "positions": [[-0.0, 2.166489, 7.0], [-0.0, 0.0, 8.557389], [1.876235, 1.083245, 10.114778]]}}, "second": {"name": "WTeSe", "formula": "WTeSe", "structure_type": "trigonal prisms, like MoS₂", "edges_against_the_facing_vacuum_eV": {"r2SCAN": {"valence": -5.487, "conduction": -4.011}, "HSE06": {"valence": -5.675, "conduction": -3.876}, "HSE06_with_spin_orbit_shift": {"valence": -5.42, "conduction": -3.926}}, "edges_in_this_cell's_zone": ["K", "K"], "gap_eV": 1.493, "least_direct_gap_eV": 1.493, "vacuum_rise_from_far_to_facing_side_eV": 0.772, "before_relaxing": {"symbols": ["Se", "W", "Te"], "cell": [[3.3667, 0.0, 0.0], [-1.68335, 2.915648, 0.0], [0.0, 0.0, 17.626594]], "positions": [[-0.0, 1.943765, 7.0], [0.0, 0.0, 8.681272], [-0.0, 1.943765, 10.626594]]}, "relaxed": {"symbols": ["Se", "W", "Te"], "cell": [[3.420132, 0.0, 0.0], [-1.710066, 2.961921, 0.0], [0.0, 0.0, 17.471381]], "positions": [[-0.0, 1.974614, 7.0], [-0.0, 0.0, 8.614194], [-0.0, 1.974614, 10.471381]]}}, "alignment": "type II, with electrons in HfSe₂ and holes in WTeSe, 0.68 eV apart", "barriers_from_first_into_second_eV": {"electron": 0.815, "hole": -0.453}, "stack": {"principal_strains": [[0.0169, 0.0169], [-0.0161, -0.0161]], "spacing_A": 3.48, "rigid_binding_meV_per_A2": 15.56, "rise_of_second_sheet_by_the_dipole_eV": -0.051, "before_relaxing": {"symbols": ["Se", "Hf", "Se", "Se", "Hf", "Se", "Se", "Hf", "Se", "Se", "Hf", "Se", "Se", "Hf", "Se", "Se", "Hf", "Se", "Se", "Hf", "Se", "Se", "W", "Te", "Se", "W", "Te", "Se", "W", "Te", "Se", "W", "Te", "Se", "W", "Te", "Se", "W", "Te", "Se", "W", "Te", "Se", "W", "Te", "Se", "W", "Te"], "cell": [[10.095616, 0.0, 0.0], [5.047807, 8.743059, 0.0], [0.0, 0.0, 23.862159]], "positions": [[10.095615, 5.828706, 7.0], [8.653384, 7.494051, 8.557389], [7.932269, 5.412369, 10.114778], [3.605576, 4.579698, 7.0], [12.258961, 6.245042, 8.557389], [11.537846, 4.163361, 10.114778], [7.211153, 3.330689, 7.0], [5.768923, 4.996034, 8.557389], [5.047807, 2.914352, 10.114778], [10.81673, 2.081681, 7.0], [9.3745, 3.747025, 8.557389], [8.653384, 1.665344, 10.114778], [4.326692, 0.832672, 7.0], [2.884461, 2.498017, 8.557389], [2.163346, 0.416335, 10.114778], [12.980076, 8.326723, 7.0], [6.490039, 1.249008, 8.557389], [10.81673, 7.910386, 10.114778], [6.490038, 7.077715, 7.0], [0.0, 0.0, 8.557389], [4.326692, 6.661378, 10.114778], [5.357808, 5.027255, 13.390778], [3.675205, 5.998706, 15.004972], [5.357808, 5.027255, 16.862159], [8.723013, 5.027255, 13.390778], [7.04041, 5.998706, 15.004972], [8.723013, 5.027255, 16.862159], [12.088218, 5.027255, 13.390778], [10.405615, 5.998706, 15.004972], [12.088218, 5.027255, 16.862159], [3.675205, 2.112902, 13.390778], [1.992602, 3.084353, 15.004972], [3.675205, 2.112902, 16.862159], [7.04041, 2.112902, 13.390778], [5.357808, 3.084353, 15.004972], [7.04041, 2.112902, 16.862159], [10.405616, 2.112902, 13.390778], [8.723013, 3.084353, 15.004972], [10.405616, 2.112902, 16.862159], [7.04041, 7.941608, 13.390778], [0.31, 0.17, 15.004972], [7.04041, 7.941608, 16.862159], [10.405615, 7.941608, 13.390778], [3.675205, 0.17, 15.004972], [10.405615, 7.941608, 16.862159], [13.77082, 7.941608, 13.390778], [7.04041, 0.17, 15.004972], [13.77082, 7.941608, 16.862159]]}, "relaxed": {"symbols": ["Se", "Hf", "Se", "Se", "Hf", "Se", "Se", "Hf", "Se", "Se", "Hf", "Se", "Se", "Hf", "Se", "Se", "Hf", "Se", "Se", "Hf", "Se", "Se", "W", "Te", "Se", "W", "Te", "Se", "W", "Te", "Se", "W", "Te", "Se", "W", "Te", "Se", "W", "Te", "Se", "W", "Te", "Se", "W", "Te", "Se", "W", "Te"], "cell": [[10.095616, 0.0, 0.0], [5.047807, 8.743059, 0.0], [0.0, 0.0, 24.05933]], "positions": [[10.095269, 5.828013, 7.0], [8.652072, 7.49381, 8.532193], [7.927248, 5.415759, 10.058253], [3.606257, 4.580188, 7.000958], [12.26052, 6.245784, 8.532231], [11.5345, 4.158599, 10.060301], [7.211176, 3.328898, 7.000957], [5.768868, 4.995443, 8.532552], [5.050228, 2.915264, 10.066357], [10.816252, 2.080825, 7.00061], [9.374847, 3.745604, 8.533374], [8.654199, 1.664451, 10.067026], [4.32539, 0.834082, 7.001489], [2.884056, 2.49864, 8.533332], [2.163777, 0.421008, 10.063692], [12.982054, 8.327572, 7.001194], [6.489577, 1.250115, 8.532956], [10.820722, 7.909817, 10.052057], [6.489254, 7.078849, 7.001169], [4.6e-05, 0.000339, 8.535753], [4.327082, 6.659086, 10.065216], [5.359586, 5.025926, 13.536629], [3.678243, 6.000953, 15.175809], [5.357599, 5.0268, 17.057141], [8.728564, 5.024723, 13.546991], [7.040212, 5.995782, 15.176748], [8.722598, 5.026129, 17.058401], [12.091674, 5.032261, 13.544928], [10.40709, 5.998106, 15.180891], [12.089325, 5.027062, 17.058163], [3.67328, 2.111829, 13.538536], [1.992756, 3.08493, 15.175076], [3.674647, 2.113567, 17.057177], [7.037919, 2.113488, 13.538022], [5.356415, 3.084439, 15.174502], [7.039891, 2.113391, 17.056997], [10.408368, 2.113144, 13.536179], [8.723726, 3.081415, 15.174933], [10.405727, 2.112674, 17.056059], [7.040431, 7.935377, 13.541864], [0.309903, 0.170426, 15.17348], [7.039217, 7.94118, 17.057367], [10.401842, 7.941975, 13.553386], [3.671181, 0.17097, 15.178285], [10.405098, 7.942387, 17.05933], [13.768532, 7.944675, 13.539469], [7.0404, 0.172518, 15.177216], [13.771103, 7.94208, 17.056916]]}}, "run_times": ["r²SCAN+rVV10 relaxation of a free sheet in VASP, on 9×9 k-points, 2 runs (3 atoms): 325 to 416 s each on 16 vCPUs (AMD EPYC, Intel Xeon).", "r²SCAN and HSE06 bands of a free sheet in VASP, on 12×12 k-points (3 atoms): 106 s on 16 vCPUs (Intel Xeon).", "r²SCAN bands of a free sheet with spin–orbit coupling in VASP, on 24×24 k-points (3 atoms): 241 s on 16 vCPUs (AMD EPYC).", "r²SCAN and HSE06 bands of a free sheet in VASP, on 18×18 k-points (3 atoms): 241 s on 16 vCPUs (Intel Xeon).", "r²SCAN bands of a free sheet with spin–orbit coupling in VASP, on 36×36 k-points (3 atoms): 333 s on 16 vCPUs (AMD EPYC).", "r²SCAN+rVV10 search for the stack's spacing in VASP, on 2×2 k-points (48 atoms): 1,696 s on 16 vCPUs (Intel Xeon).", "r²SCAN+rVV10 relaxation of the stack in VASP, on 2×2 k-points (48 atoms): 2,044 s on 16 vCPUs (Intel Xeon).", "r²SCAN+rVV10 energy and dipole of the stack in VASP, on 2×2 k-points (48 atoms): 834 s on 16 vCPUs (AMD EPYC).", "r²SCAN+rVV10 energy and dipole of the stack's lower sheet in VASP, on 2×2 k-points (21 atoms): 409 s on 16 vCPUs (Intel Xeon).", "r²SCAN+rVV10 energy and dipole of the stack's upper sheet in VASP, on 2×2 k-points (27 atoms): 320 s on 16 vCPUs (AMD EPYC)."]}